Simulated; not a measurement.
{"formula": "C24H22Na2O12P4", "space_group": "P-1", "property": "band gap under pressure", "method": {"name": "r²SCAN+rVV10, from cells of slightly less and more volume with the shape and atoms relaxed, at 0 K", "program": "dft", "known_error": "In our tests of r²SCAN on nine mostly stiff crystals without moments, the gap's dE/d ln V was on average 1.0 eV from the measured one and its dE/dP 7 meV per GPa, though a soft crystal's error per GPa can be many times that."}, "notes": ["The remaining notes are on the crystal's structure and ground state.", "The gap in r²SCAN+rVV10 is typically 20 to 30% too narrow, by our tests."], "caution": "Some of these results are doubtful; see the notes after them.", "values": {"gap_slope_with_pressure_meV_per_GPa": -48.1, "gap_slope_with_log_volume_eV": 1.12, "least_direct_gap_slope_with_log_volume_eV": 0.88, "hydrostatic_bulk_modulus_GPa": 23.4}, "structure": {"cell": {"a": 5.654, "b": 7.814, "c": 14.174, "alpha": 89.19, "beta": 84.76, "gamma": 82.56}, "sites": [["Na", "2i", 0.1978, 0.3144, 0.008], ["H", "2i", 0.005, 0.0391, 0.7223], ["H", "2i", 0.0845, 0.0117, 0.1155], ["H", "2i", 0.1321, 0.5058, 0.7733], ["H", "2i", 0.1003, 0.0989, 0.5566], ["H", "2i", 0.1819, 0.1555, 0.4254], ["H", "2i", 0.2512, 0.5833, 0.6105], ["H", "2i", 0.2792, 0.2132, 0.2588], ["H", "2i", 0.3443, 0.6438, 0.4814], ["H", "2i", 0.4608, 0.718, 0.3184], ["H", "2i", 0.4462, 0.5404, 0.889], ["H", "2i", 0.5043, 0.095, 0.8974], ["C", "2i", 0.0276, 0.4745, 0.7171], ["C", "2i", 0.0357, 0.5232, 0.4504], ["C", "2i", 0.0946, 0.5172, 0.624], ["C", "2i", 0.1729, 0.6101, 0.2605], ["C", "2i", 0.1842, -0.0033, 0.6904], ["C", "2i", 0.237, 0.6091, 0.4269], ["C", "2i", 0.2397, 0.0301, 0.5952], ["C", "2i", 0.3041, 0.6519, 0.3339], ["C", "2i", 0.357, 0.911, 0.7448], ["C", "2i", 0.361, 0.1107, 0.3945], ["C", "2i", 0.4154, 0.1443, 0.2993], ["C", "2i", 0.4695, 0.9797, 0.5505], ["P", "2i", 0.2581, 0.6625, 0.1393], ["P", "2i", 0.2977, 0.8868, 0.8703], ["O", "2i", 0.0248, 0.8736, 0.8926], ["O", "2i", 0.1057, 0.5816, 0.0772], ["O", "2i", 0.2604, 0.8582, 0.1316], ["O", "2i", 0.3339, 0.0611, 0.916], ["O", "2i", 0.4547, 0.736, 0.9058], ["O", "2i", 0.4666, 0.4114, 0.88]], "relaxed_in": "r²SCAN+rVV10", "starting_structure": "a measured one from the Crystallography Open Database"}, "ground_state": {"method": "r²SCAN+rVV10", "program": "dft", "energy_above_hull_meV_per_atom": 111, "band_gap_eV": 3.12, "magnetic_order": "none"}, "notes_on_the_results": {"notes": ["With 2% less and more volume (steps of 0.02 in ln V), and the shape and atoms relaxed, the pressure changes by +0.50 and −0.44 GPa, which is a bulk modulus of 23.4 GPa. Each 1% of volume changes a by 0.44%, b by 0.33% and c by 0.31%, and the angles too.", "The r²SCAN+rVV10 gap changes by −23 meV when squeezed and by +22 meV when stretched, so dE/d ln V is 1.12 eV and dE/dP is −48.1 meV per GPa.", "The least direct gap changes by −18 meV when squeezed and by +17 meV when stretched, so its dE/d ln V is 0.88 eV and its dE/dP is −37.6 meV per GPa.", "A slope of under 1 eV in the volume is within the method's error, so even its sign is unsure."]}, "run_times": {"this_property": ["r²SCAN+rVV10 relaxation in a fixed cell, 11 runs (64 atoms, 72 k-points): from 49 s (4 steps) to 1.9 min (5 steps) on 16 vCPUs, summing to 15 min.", "r²SCAN+rVV10 single point with band energies, 3 runs (64 atoms, 16 k-points, bands at 47 k-points): 18 to 22 s each on 16 vCPUs, summing to 62 s.", "Together these used 4.3 vCPU-hours."]}}